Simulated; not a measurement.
{"formula": "La12Co5Al", "space_group": "C2/m", "property": "altermagnetism and spin splitting", "method": {"name": "r²SCAN", "program": "dft", "known_error": "Its classing of a given order agreed with a second analysis for all 137 antiferromagnets in our tests, so it is as sure as the calculated order and structure."}, "notes": ["These values belong to the calculated collinear order, which may well not be the real one, and another order would have others.", "The remaining notes are on the crystal's structure and ground state.", "r²SCAN puts the magnetic metals Cr, Fe and Co too low in energy beside many of their compounds, so one that has been made can seem unstable, most of all where that element is among its competing phases.", "r²SCAN can give a metal moments that are too large, or that the real one lacks, and can choose the wrong order."], "caution": "The crystal's structure or ground state is in some doubt; see the notes after the results.", "structure": {"cell": {"a": 13.93, "b": 9.996, "c": 9.597, "beta": 131.42}, "sites": [["La", "4i", 0.3111, 0, 0.6234], ["La", "4i", 0.3535, 0, 0.0299], ["La", "8j", 0.0031, 0.1738, 0.6987], ["La", "8j", 0.213, 0.1891, 0.207], ["Co", "2a", 0, 0, 0], ["Co", "4g", 0, 0.307, 0], ["Co", "4i", 0.1417, 0, 0.6328], ["Al", "2d", 0, 0.5, 0.5]], "relaxed_in": "r²SCAN", "starting_structure": "a calculated one from the Alexandria database"}, "values": {"is_altermagnet": false, "largest_spin_moment_within_a_sphere_μB": 1.53}, "ground_state": {"method": "r²SCAN", "program": "dft", "energy_above_hull_meV_per_atom": 45, "magnetic_order": "antiferromagnetic"}, "notes_on_the_results": {"notes": ["In the calculated order, spins are parallel out to 7.23 Å, and opposed in all of the Co2–Co2 pairs at 7.31 Å and in all of the Co1–Co2 pairs at 7.48 Å. That leaves out the Co atoms with smaller moments. An element's sites are numbered as they come in the structure. The real crystal's pattern can be another.", "It isn't an altermagnet, since a translation takes one spin's atoms to the other's, which makes the two spins' bands the same at every k-point. None of the orders that were searched is one.", "The remaining notes are on the crystal's structure and ground state.", "The crystal's relaxation began in space group Immm with 18 atoms in the primitive cell, and didn't keep that symmetry.", "Against the structure on which the magnetic orders were first compared, the lowest one's relaxation strains the crystal by up to 1.9% and shifts atoms by up to 0.24 Å."]}}